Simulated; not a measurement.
{"material": "amorphous SiO₂/largely crystalline HfO₂ with an oxide layer of P", "family": "dipole layers between amorphous silica and largely crystalline hafnia", "design": {"dopant": "P", "codopant": null, "share": 50}, "added_cations_1e14_per_cm2": {"P": 7.26}, "method": "Learned potentials made this structure. NEP89 quenched the two films, and PET-MAD relaxed them, and then, with every mass set to 25 u, melted the middle of the stack at 5000 K, held it at 3200 K for 4.5 ps, cooled it to 1400 K in 9 ps and then to 100 K, and relaxed it. r²SCAN at 500 eV (PAW, Γ point, dipole correction) then relaxed it for up to 12 steps, towards 0.12 eV/Å. Atoms tagged 0 stayed where the potentials put them, and those tagged 2 moved as one body. The undoped stacks' and crystalline oxides' values were calculated beforehand in the DFT code, with the same PAW files. A threshold shift is the vacuum step of a blank, which is the same stack with a layer of HfO₂, less this stack's. In trials with P alone, no chain of bonds joined the silica to the hafnia in 3 of 16 cells. The shift of such a cell is that of two separate faces with the oxide between them, and not of a bonded gate stack.", "check_against_measurements": "This method missed its check: for six elements, differences between mean shifts were 0.32 V off, where 0.25 was allowed and predicting no change gives 0.44. That supports a large change's direction, and not its size. The other quantities are unchecked. No measured shift was compared for P.", "limits": "There is no silicon channel, gate metal or fixed charge, and the layer was put at the interface by hand. The potentials have no explicit long-range electrostatics. PET-MAD's energies favour large dipoles more than r²SCAN's do, so it probably exaggerates differences between layers. The slab's free faces can set its gap. The melt's height is fixed by an assumed volume for each oxide, which the added thickness mostly repeats.", "note": "This is one small glass. Its step scatters from glass to glass by 0.6 to 1.2 V, depending on the layer, so only the mean of many is a prediction. A state's shares are as the DFT code divides it among the atoms, and another division would give other shares.", "zero_of_the_shifts": "The blank only adds HfO₂ to HfO₂, which should shift nothing, yet its vacuum step lies 0.26 ± 0.05 V from that of the stack with no layer, for an unknown cause. So the zero of these shifts is unsure by about that much, and those from the blank were mostly more negative than the measured ones.", "threshold_shift_of_all_cells_V": {"mean": -0.386, "standard_error": 0.126, "cells": 123, "mean_from_the_stack_with_no_layer": -0.117}, "r2SCAN": {"vacuum_step_hafnia_less_silica_eV": -0.035, "slab_gap_eV": 4.065, "highest_filled_state_shares": {"Si": 0.0, "O": 0.95, "Hf": 0.05, "P": 0.0}, "lowest_empty_state_shares": {"Si": 0.27, "O": 0.71, "Hf": 0.01, "P": 0.01}, "threshold_shift_V": -1.384, "largest_force_left_eV_per_angstrom": 0.102, "dopants": {"P": {"effective_coordination_number": 3.92, "oxygen_bond_angstrom": 1.535, "share_of_its_oxygens_on_Si": 0.23, "share_of_its_oxygens_on_Hf": 0.63}}, "Si_O_Si_bridges": 43, "oxygens_on_one_Si": 10, "O_O_bonds": 0}, "structure_from_the_learned_potentials": {"cell_angstrom": [10.5, 10.5, 30.0], "elements": "Si O O Si Si Si Si O O Si Si O Si O O O O O O Si O O Si O O O O Si O Si O Si O O O O O O Si O O O Si O Si O Si Si O Si O Si Si O O Si O O O O O O O Si O Si O O O O O O O O O Hf Hf Hf O O O Hf O Hf O Hf O Hf Hf Hf O O O Hf O O Hf Hf O O Hf Hf O O O Hf O O Hf O O Hf O O O O O Hf Hf O O Hf O O Hf O O Hf Hf O O O O O O O O O O O Hf O O O O O P O O O O O P O P O O O P O P O O P P P O O O O O O", "tags": "0001100000110101011101100110010111110111010011111000110111100100101010101212122222122221221121121121212111221112112121221122122221112112112111221111111111111111111111111111", "positions_angstrom": [[0.76, 0.581, 5.801], [4.452, 4.374, 7.967], [8.65, 3.185, 6.69], [4.766, 3.928, 14.233], [8.459, 5.201, 9.883], [4.683, 7.5, 6.5], [5.706, 1.906, 5.893], [0.191, 9.733, 6.508], [2.17, 0.05, 5.148], [8.631, 1.666, 6.101], [3.083, 8.9, 11.633], [3.373, 7.677, 10.582], [9.533, 9.768, 7.65], [0.689, 3.718, 13.706], [4.379, 6.017, 5.888], [7.393, 4.296, 10.8], [1.183, 1.844, 6.726], [1.909, 9.804, 10.896], [5.201, 1.283, 17.563], [7.16, 4.334, 12.419], [5.341, 3.475, 5.629], [5.734, 0.043, 9.583], [8.818, 7.667, 14.213], [3.704, 10.429, 7.403], [3.813, 7.754, 7.856], [5.707, 9.933, 14.255], [9.438, 5.742, 11.019], [9.352, 4.511, 7.294], [2.787, 3.875, 5.99], [1.932, 4.08, 12.726], [4.206, 8.718, 5.51], [9.689, 3.809, 14.337], [10.152, 9.864, 9.196], [9.417, 4.893, 15.46], [9.482, 2.289, 14.977], [8.538, 3.944, 13.168], [7.197, 1.58, 5.351], [4.503, 9.648, 11.694], [3.221, 4.387, 8.999], [2.806, 8.533, 13.17], [8.646, 0.603, 7.343], [3.923, 3.929, 10.371], [1.56, 3.396, 6.938], [2.054, 3.38, 8.483], [2.846, 7.37, 9.079], [3.357, 4.365, 13.512], [0.064, 6.488, 11.855], [3.589, 2.396, 10.807], [1.494, 8.201, 8.815], [7.62, 7.162, 7.649], [9.89, 1.242, 5.108], [4.726, 0.668, 8.434], [5.485, 0.278, 11.197], [2.274, 2.756, 11.765], [8.622, 8.436, 7.646], [0.767, 9.012, 10.016], [7.569, 6.445, 9.187], [3.627, 1.466, 9.439], [5.902, 3.534, 13.09], [9.582, 4.357, 8.89], [0.354, 4.46, 6.658], [0.279, 7.897, 11.104], [4.675, 0.869, 5.174], [4.265, 4.461, 6.342], [7.897, 0.566, 14.444], [3.661, 10.243, 5.778], [2.502, 5.81, 9.062], [8.454, 5.859, 7.065], [1.368, 5.502, 12.044], [5.608, 1.663, 7.51], [6.702, 5.926, 12.772], [6.298, 7.531, 6.762], [2.541, 5.32, 20.791], [6.611, 1.525, 24.89], [4.863, 8.73, 21.182], [5.173, 1.524, 23.364], [4.192, 3.052, 17.54], [10.428, 5.019, 23.36], [6.285, 10.272, 23.077], [9.056, 5.018, 24.828], [3.759, 6.779, 22.885], [10.423, 1.523, 23.361], [2.386, 2.13, 17.709], [5.17, 8.525, 23.37], [3.757, 10.277, 22.882], [7.758, 10.272, 24.462], [9.017, 3.263, 22.877], [1.049, 7.924, 19.388], [7.761, 6.771, 24.462], [7.762, 3.268, 24.46], [10.252, 1.696, 21.272], [10.013, 5.134, 21.314], [3.8, 8.529, 24.842], [9.686, 5.234, 17.454], [6.008, 4.082, 18.569], [9.011, 6.773, 22.878], [3.105, 10.063, 20.839], [6.571, 9.906, 20.514], [1.359, 8.524, 24.889], [8.253, 0.001, 19.722], [2.508, 6.773, 24.467], [9.391, 3.413, 20.533], [6.294, 3.272, 23.069], [7.64, 2.607, 20.547], [1.591, 9.2, 15.487], [2.571, 3.309, 20.972], [1.045, 3.271, 23.069], [6.617, 5.02, 24.89], [10.105, 0.157, 20.105], [9.922, 6.692, 19.052], [9.695, 8.208, 15.458], [2.51, 3.271, 24.463], [5.6, 5.229, 14.934], [10.212, 8.483, 20.984], [1.037, 6.773, 23.076], [2.446, 8.063, 20.869], [1.035, 10.274, 23.076], [5.848, 3.206, 20.598], [2.506, 10.274, 24.466], [9.052, 8.523, 24.832], [7.446, 5.432, 20.112], [3.957, 6.653, 20.636], [3.801, 1.524, 24.838], [3.766, 3.27, 22.881], [3.648, 8.624, 14.988], [6.286, 6.774, 23.079], [1.364, 5.021, 24.889], [10.422, 8.524, 23.362], [5.177, 5.021, 23.365], [7.559, 5.911, 17.646], [5.405, 1.275, 21.212], [1.386, 9.879, 19.625], [9.008, 10.274, 22.875], [5.122, 4.976, 21.325], [2.404, 1.363, 21.25], [6.612, 8.522, 24.892], [9.09, 3.919, 18.684], [3.233, 7.002, 16.037], [1.359, 1.527, 24.891], [4.34, 9.609, 16.636], [8.825, 6.872, 20.793], [7.546, 6.847, 14.875], [3.805, 5.022, 24.834], [9.051, 1.518, 24.835], [6.067, 9.623, 18.529], [1.072, 3.328, 19.548], [7.009, 10.082, 13.582], [3.796, 10.331, 18.989], [0.503, 3.562, 17.109], [6.878, 0.126, 12.112], [5.434, 6.479, 19.045], [3.31, 4.905, 17.366], [9.502, 0.826, 14.526], [3.992, 3.033, 19.635], [0.232, 9.202, 16.13], [9.819, 6.862, 13.272], [7.966, 8.84, 13.41], [0.033, 1.404, 18.461], [0.973, 2.576, 18.156], [10.2, 0.376, 13.331], [6.617, 5.54, 18.783], [4.522, 3.02, 15.508], [4.824, 1.7, 11.607], [4.864, 10.321, 17.9], [6.222, 6.411, 14.18], [2.615, 6.246, 17.24], [5.197, 7.488, 14.11], [2.835, 7.077, 18.551], [0.213, 8.922, 17.593], [9.977, 0.095, 15.869], [1.106, 6.186, 17.072], [7.432, 8.227, 20.943]]}, "structure_after_r2SCAN": {"cell_angstrom": [10.5, 10.5, 30.0], "elements": "Si O O Si Si Si Si O O Si Si O Si O O O O O O Si O O Si O O O O Si O Si O Si O O O O O O Si O O O Si O Si O Si Si O Si O Si Si O O Si O O O O O O O Si O Si O O O O O O O O O Hf Hf Hf O O O Hf O Hf O Hf O Hf Hf Hf O O O Hf O O Hf Hf O O Hf Hf O O O Hf O O Hf O O Hf O O O O O Hf Hf O O Hf O O Hf O O Hf Hf O O O O O O O O O O O Hf O O O O O P O O O O O P O P O O O P O P O O P P P O O O O O O", "tags": "0001100000110101011101100110010111110111010011111000110111100100101010101212122222122221221121121121212111221112112121221122122221112112112111221111111111111111111111111111", "positions_angstrom": [[0.76, 0.581, 5.801], [4.452, 4.374, 7.967], [8.65, 3.185, 6.69], [4.797, 3.855, 14.016], [8.455, 5.209, 9.831], [4.683, 7.5, 6.5], [5.706, 1.906, 5.893], [0.191, 9.733, 6.508], [2.17, 0.05, 5.148], [8.631, 1.666, 6.101], [3.074, 8.885, 11.552], [3.363, 7.655, 10.522], [9.533, 9.768, 7.65], [0.71, 3.67, 13.533], [4.379, 6.017, 5.888], [7.402, 4.242, 10.639], [1.183, 1.844, 6.726], [1.945, 9.816, 10.783], [5.368, 1.061, 17.178], [7.202, 4.25, 12.253], [5.341, 3.475, 5.629], [5.719, -0.007, 9.542], [8.826, 7.571, 14.082], [3.704, 10.429, 7.403], [3.813, 7.754, 7.856], [5.838, 9.797, 14.13], [9.412, 5.784, 10.956], [9.352, 4.511, 7.294], [2.787, 3.875, 5.99], [1.951, 4.049, 12.583], [4.206, 8.718, 5.51], [9.707, 3.689, 14.13], [10.147, 9.873, 9.18], [9.384, 4.791, 15.207], [9.567, 2.175, 14.778], [8.574, 3.77, 12.942], [7.197, 1.58, 5.351], [4.509, 9.594, 11.664], [3.221, 4.383, 8.998], [2.714, 8.488, 13.048], [8.646, 0.603, 7.343], [3.94, 3.916, 10.356], [1.56, 3.396, 6.938], [2.054, 3.38, 8.483], [2.815, 7.352, 9.039], [3.381, 4.334, 13.34], [0.096, 6.466, 11.771], [3.606, 2.369, 10.763], [1.463, 8.177, 8.76], [7.62, 7.162, 7.649], [9.89, 1.242, 5.108], [4.726, 0.668, 8.434], [5.495, 0.217, 11.16], [2.262, 2.699, 11.652], [8.622, 8.436, 7.646], [0.774, 9.014, 9.972], [7.549, 6.462, 9.168], [3.633, 1.48, 9.385], [5.914, 3.486, 12.86], [9.582, 4.357, 8.89], [0.354, 4.46, 6.658], [0.316, 7.896, 11.06], [4.675, 0.869, 5.174], [4.265, 4.461, 6.342], [8.017, 0.459, 14.251], [3.661, 10.243, 5.778], [2.482, 5.794, 9.008], [8.454, 5.859, 7.065], [1.39, 5.462, 11.885], [5.608, 1.663, 7.51], [6.812, 5.849, 12.614], [6.298, 7.531, 6.762], [2.65, 5.048, 20.407], [6.755, 1.22, 24.512], [5.008, 8.448, 20.795], [5.317, 1.219, 22.986], [4.319, 2.818, 17.228], [10.572, 4.714, 22.982], [6.429, 9.968, 22.699], [9.2, 4.713, 24.45], [3.903, 6.474, 22.507], [10.567, 1.218, 22.983], [2.505, 1.905, 17.293], [5.314, 8.22, 22.992], [3.901, 9.972, 22.504], [7.902, 9.967, 24.084], [9.161, 2.959, 22.499], [1.186, 7.639, 19.13], [7.905, 6.467, 24.084], [7.906, 2.964, 24.082], [10.376, 1.348, 20.854], [10.142, 4.824, 20.938], [3.944, 8.224, 24.464], [9.774, 5.012, 17.19], [6.115, 3.82, 18.205], [9.155, 6.469, 22.499], [3.252, 9.802, 20.501], [6.722, 9.634, 20.187], [1.503, 8.219, 24.511], [8.376, -0.282, 19.346], [2.652, 6.469, 24.088], [9.533, 3.093, 20.181], [6.438, 2.967, 22.691], [7.767, 2.318, 20.163], [1.595, 8.959, 15.451], [2.691, 3.025, 20.624], [1.189, 2.966, 22.691], [6.761, 4.715, 24.512], [10.251, -0.126, 19.594], [10.045, 6.417, 18.727], [9.656, 8.116, 15.346], [2.654, 2.966, 24.085], [5.626, 5.149, 14.728], [10.338, 8.186, 20.635], [1.181, 6.468, 22.698], [2.579, 7.786, 20.575], [1.179, 9.97, 22.698], [5.984, 2.915, 20.249], [2.65, 9.97, 24.088], [9.196, 8.219, 24.454], [7.54, 5.167, 19.763], [4.081, 6.364, 20.29], [3.945, 1.219, 24.46], [3.91, 2.965, 22.503], [3.63, 8.431, 14.82], [6.43, 6.47, 22.7], [1.508, 4.716, 24.511], [10.566, 8.219, 22.984], [5.321, 4.716, 22.987], [7.658, 5.664, 17.311], [5.545, 0.978, 20.845], [1.583, 9.591, 19.286], [9.152, 9.969, 22.497], [5.241, 4.686, 20.947], [2.531, 1.092, 20.931], [6.756, 8.218, 24.514], [9.199, 3.633, 18.34], [3.33, 6.725, 15.716], [1.503, 1.222, 24.513], [4.399, 9.39, 16.376], [8.934, 6.576, 20.451], [7.505, 6.826, 14.729], [3.949, 4.718, 24.456], [9.195, 1.214, 24.457], [6.196, 9.383, 18.172], [1.216, 3.067, 19.171], [7.11, 9.975, 13.428], [3.972, 10.211, 18.694], [0.628, 3.378, 16.743], [6.927, 0.057, 11.974], [5.532, 6.209, 18.676], [3.374, 4.648, 17.06], [9.611, 0.718, 14.33], [4.121, 2.732, 19.297], [0.211, 9.068, 16.022], [9.881, 6.771, 13.204], [8.066, 8.745, 13.196], [0.173, 1.182, 18.036], [1.107, 2.369, 17.761], [10.326, 0.288, 13.139], [6.717, 5.276, 18.438], [4.611, 2.846, 15.204], [4.813, 1.631, 11.561], [5.009, 10.128, 17.59], [6.234, 6.341, 13.978], [2.7, 5.997, 16.932], [5.183, 7.381, 13.804], [2.958, 6.842, 18.218], [0.086, 8.822, 17.493], [10.07, -0.011, 15.67], [1.194, 5.993, 16.745], [7.576, 7.955, 20.609]]}, "run_times": ["melt and quench of 2 cells with the learned potential PET-MAD, 64 runs (172 atoms): 2,562 to 6,478 s each on 4 vCPUs (AMD EPYC, Intel Xeon).", "r²SCAN relaxation, 127 runs (172 atoms): 106 to 929 s each on 16 vCPUs (AMD EPYC, Intel Xeon).", "HSE06 single point, 4 runs (172 atoms): 365 to 768 s each on 16 vCPUs (AMD EPYC, Intel Xeon)."]}